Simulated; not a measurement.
{"formula": "Ti", "space_group": "P6_3/mmc", "property": "relaxed structure and ground state", "method": {"name": "PBE+D3", "program": "dft", "in_general": "The crystal is relaxed with density functional theory in a plane-wave PAW code, using PBE+D3, with spin. That is PBE, a GGA functional, with the D3(BJ) correction for dispersion forces. DFT starts from a learned potential's guess (PET-MAD or PET-OMat) where that lies near the starting structure, and from the starting structure too where the guess goes far. A few collinear magnetic orders are tried wherever a moment survives, and the relaxation keeps the starting symmetry unless such an order lowers it. All this is at 0 K, for perfectly ordered crystals, without zero-point energy, spin–orbit coupling or a Hubbard U."}, "structure": {"cell": {"a": 2.887, "c": 4.572}, "sites": [["Ti", "2c", "1/3", "2/3", 0.25]], "relaxed_in": "PBE+D3", "starting_structure": "a measured one from the Crystallography Open Database", "before_relaxation": {"space_group": "P6_3/mmc", "cell": {"a": 2.95, "c": 4.686}, "sites": [["Ti", "2c", "1/3", "2/3", 0.25]]}}, "values": {"volume_Å3_per_atom": 16.5, "density_g_per_cm3": 4.82, "formation_energy_eV_per_atom": 0.015, "band_gap_eV": 0.0, "magnetic_order": "none"}, "measured": ["Measured at an unlisted temperature: a = 2.950 Å and c = 4.686 Å (Acta Geologica Sinica 87, 1275, 2013; COD 9017383). The relaxed volume is 6.6% smaller."], "notes_on_the_results": {"notes": ["Relaxed Ti: space group P6_3/mmc, 2 atoms in the primitive cell, 16.50 Å³ per atom, 4.82 g/cm³", "Neighbours: Ti has 12 Ti (6 at 2.83 and 6 at 2.89 Å) [anticuboctahedron].", "Formation energy: 0.015 eV per atom, from ω-Ti (space group P6/mmm; PBE+D3 puts this form 15 meV per atom lower than hcp Ti).", "Magnetism: no moments. No lower state came from starting with parallel or opposed spins.", "Band gap (PBE+D3): none, so it is a metal. The density of states at the Fermi level, averaged over about 0.1 eV, is 0.92 per eV per atom."]}, "run_times": {"this_calculation": ["PBE+D3 single point, 7 runs: from 1 s (2 atoms, 320 k-points, spin-polarised) to 7 s (4 atoms, 1,152 k-points, spin-polarised, light settings) on 4 vCPUs (AMD EPYC), summing to 22 s.", "PBE+D3 relaxation, 2 runs (2 atoms): 6 s (3,179 k-points, 6 steps) and 7 s (7,935 k-points, 4 steps) on 4 vCPUs (AMD EPYC).", "PBE+D3 single point with band energies (2 atoms, 1,764 k-points, bands at 468 k-points): 3 s on 4 vCPUs (AMD EPYC).", "s-dftd3, D3 dispersion energies at several volumes (2 atoms): 2 s on 4 vCPUs (AMD EPYC).", "Together these used 2.7 vCPU-minutes."]}}